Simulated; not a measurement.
{"formula": "CrIrO4", "space_group": "Cmmm", "property": "relaxed structure and formation energy", "method": {"name": "r²SCAN+U (U = 1 eV on Cr)", "program": "Our DFT code, and our DFT code for spin–orbit coupling, in r²SCAN's locally collinear form", "known_error": "On oxides and halides with a U in our tests, it missed measured formation enthalpies by 0.03 eV per atom and volumes by 1% on average. Its competing phases and elements may have used any of our builds. Put on one zero, their energies agreed within 0.13 meV per atom in nine of ten, but about one magnetic run in fifty ended in another state."}, "notes": ["A learned potential took the relaxation's first steps, and DFT finished it. No distortion of lower symmetry was looked for, except any that an order of spins or orbitals brings, so the crystal may be unstable against one.", "The values with spin–orbit coupling rest on a further run, with no atom moved and the spins started along c. All the others leave it out. In our tests on six compounds, our DFT code and VASP differed by 0.01 eV per atom on average in the coupling's effect on the formation energy.", "The hull is built from a list of measured and predicted phases of these elements, in the same method. Most of those were relaxed by a learned potential and then loosely by DFT, which in a few left the potential's cell as it was.", "The energies of the metals with a U, and of O₂, F₂ and Cl₂, each have a shift that is fitted to measured formation enthalpies.", "The states at the Fermi level are averaged over about 0.1 eV.", "A label such as O1 counts that element's sites, in the structure's order.", "The formation energy is relative to Cr's fitted energy, fcc Ir and O₂'s fitted energy.", "The relaxed crystal is itself among the listed phases, one from the Materials Project.", "The magnetic orders were compared without spin–orbit coupling, which is strong on Ir, and can change which is lowest.", "r²SCAN+U can choose the wrong magnetic order, or give one to a crystal that really has none."], "caution": "Some of these results are doubtful; see the notes after them.", "values": {"formation_energy_eV_per_atom": -1.591, "energy_above_hull_meV_per_atom": 0, "band_gap_eV": 0.0, "states_at_fermi_level_per_eV_per_atom": 0.36, "unenhanced_sommerfeld_coefficient_mJ_per_K2_per_mol_of_atoms": 0.85, "density_g_per_cm3": 8.35, "volume_Å3_per_atom": 10.21, "magnetic_order": "ferrimagnetic", "kind_of_order_is_decided_in_this_method": false, "net_moment_μB_per_formula_unit": 1.6, "formation_energy_with_spin_orbit_eV_per_atom": -1.611, "band_gap_with_spin_orbit_eV": 0.0, "states_at_fermi_level_with_spin_orbit_per_eV_per_atom": 0.29, "dimensions_of_bonding": 3, "is_polar": false, "nearest_neighbours_Å": {"Ir–O": 1.93, "Cr–O": 1.94}, "neighbours": {"Cr": "6 O (2 at 1.94 and 4 at 1.96 Å) [CrO₆ octahedron, angles 77 to 103°]", "Ir": "6 O (2 at 1.93 and 4 at 1.97 Å) [IrO₆ octahedron, angles 78 to 102°]", "O1": "1 Ir at 1.93 Å and 2 Cr at 1.96 Å", "O2": "1 Cr at 1.94 Å and 2 Ir at 1.97 Å"}, "shortest_distances_of_other_pairs_Å": {"Cr–Cr": 3.07, "Ir–Ir": 3.07, "Cr–Ir": 3.5}, "lowest_mixture_of_other_formulas": [{"formula": "CrIr2O6", "space_group": "P4_2/mnm", "share_of_atoms": 0.75, "formation_energy_eV_per_atom": -1.424, "structure_is_from": "our own calculations"}, {"formula": "CrO2", "space_group": "P4_2/mnm", "share_of_atoms": 0.25, "formation_energy_eV_per_atom": -2.077, "structure_is_from": "the Materials Project"}], "energy_above_that_mixture_meV_per_atom": -4}, "structure": {"cell": {"a": 6.291, "b": 6.351, "c": 3.068}, "sites": [["Cr", "2a", 0, 0, 0], ["Ir", "2c", 0.5, 0, 0.5], ["O", "4h", 0.1936, 0, 0.5], ["O", "4i", 0, 0.3057, 0]], "relaxed_in": "r²SCAN+U (U = 1 eV on Cr)", "before_relaxation": {"source": "a calculated one from the Materials Project", "space_group": "Cmmm", "cell": {"a": 6.303, "b": 6.336, "c": 3.065}, "sites": [["Cr", "2a", 0, 0, 0], ["Ir", "2c", 0.5, 0, 0.5], ["O", "4h", 0.1908, 0, 0.5], ["O", "4i", 0, 0.3017, 0]]}}, "notes_on_the_results": {"notes": ["Through its 6 O, Cr shares edges with 2 Cr, and corners with 8 Ir. Through its 6 O, Ir shares edges with 2 Ir, and corners with 8 Cr.", "Learned potentials relaxed some other structures of this formula and put them higher, and DFT didn't calculate them. The nearest is in space group Cmcm, and is estimated to lie about 200 meV per atom higher.", "The magnetic order is undecided, since the lowest states are too close to rank with confidence.", "Occupations of the d shells' natural orbitals, out of 1 for each spin, with U = 1 eV on Cr: Cr, majority 0.98, 0.92, 0.86, 0.34, 0.33 and minority 0.26 × 2, 0.13, 0.11, 0.07.", "The electrons with a U may settle in several states, and this is the lowest that a search found in this cell.", "The crystal comes out as a metal with its U, which suits insulators: a U favours moments, and an order of charges or orbitals that would open a gap can be missed.", "That build's U acts on slightly different orbitals, and its runs started from the ground state's moments, but not from its filling of the orbitals. Of the runs with and without the coupling, our DFT code warned, as it usually does for a metal with a U, that a state with another order of spins, orbitals or charges may be lower and have a gap.", "With spin–orbit coupling, Ir's spin density can point many ways within each atom, and r²SCAN has no unique form for that. The run with it takes the locally collinear form, which follows the spin's direction at each point. The gap and Ir's spin can depend strongly on that choice, and on the code. The projected form, which is our DFT code's default and takes only the spin along one axis, tends to give narrower gaps, and the multicollinear form wider ones. None is known to be the most accurate. We haven't tested this form's energies or densities of states against another code."]}, "run_times": {"relaxation_and_ground_state": ["Our DFT code, r²SCAN+U single point (6 atoms, 144 k-points, spin-polarised): 16 s on 4 vCPUs (AMD EPYC).", "Our DFT code, r²SCAN+U single point, 2 runs (24 atoms, spin-polarised, light settings): 39 s (128 k-points) and 79 s (112 k-points) on 16 vCPUs (AMD EPYC).", "Our DFT code, r²SCAN+U search for the lowest filling of the orbitals, 2 runs (6 atoms, 54 k-points, spin-polarised, light settings): 6 to 21 s each on 4 vCPUs (AMD EPYC).", "Our DFT code, r²SCAN+U single point, 17 runs: from 5 s (6 atoms, 72 k-points, spin-polarised, light settings) to 23 s (6 atoms, 1,440 k-points, spin-polarised) on 4 vCPUs (AMD EPYC), summing to 3.5 min.", "Our DFT code, r²SCAN+U single point, 4 runs (spin-polarised): from 12 s (12 atoms, 224 k-points, light settings) to 17 s (12 atoms, 720 k-points) on 16 vCPUs (AMD EPYC), summing to 56 s.", "Our DFT code, r²SCAN+U relaxation, 2 runs (spin-polarised): 13 s (6 atoms, 576 k-points, 7 steps) and 13 s (12 atoms, 300 k-points, 5 steps) on 16 vCPUs (AMD EPYC).", "Our DFT code, r²SCAN+U single point with band energies (6 atoms, 1,440 k-points, bands at 527 k-points, spin-polarised): 14 s on 16 vCPUs (AMD EPYC).", "Our DFT code, r²SCAN+U single point (6 atoms, 432 k-points, with the density of states on a finer mesh, spin-polarised): 81 s on 4 vCPUs (Intel Xeon).", "Our DFT code, r²SCAN+U+SOC single point (6 atoms, 432 k-points, with the density of states on a finer mesh): 2.2 min on 4 vCPUs (Intel Xeon).", "Together these used 88 vCPU-minutes."]}}